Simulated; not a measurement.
{"formula": "AlV2O4", "space_group": "I4_1/amd", "property": "core-level shift in X-ray photoemission", "of": {"line": "O 1s", "reference": "IrO₂, in space group 136"}, "method": {"name": "r²SCAN without a U or spin–orbit coupling, with a core electron lifted to the Fermi level on one atom in a supercell of 56 atoms, and the valence electrons relaxed (ΔSCF). Our own script subtracts the reference crystal's result", "program": "VASP 6.6.1", "known_error": "Our only tests on magnets were ten lines of Fe, Co, Ni, NiO, Co₃Sn₂S₂, CuBi₂O₄ and VN (to which r²SCAN gives moments), of which divalent Cu's lay 1.5 eV below the measured one, and the others from 0.7 below to 0.4 above, while in ionic oxides without moments most lines were about 1 eV too high."}, "notes": ["The spins were started in the crystal's antiferromagnetic order, but without its U. The reference, IrO₂, is calculated with no moments allowed, so any shift includes what the moments themselves do.", "A positive shift is a higher binding energy than the reference's. The initial-state part is from the level's depth in the ground state, and the screening part is positive where the hole is screened less well than in the reference. Satellites, vibrations and surfaces are left out.", "The level's depth is from the crystal's own cell, and the screening part from two runs of the supercell with the same settings, with the hole and without. There the hole's atom is a species of its own, and the others may have softer PAW files.", "The reference was calculated at its measured structure.", "The remaining notes are on the crystal's structure and ground state.", "r²SCAN+U can choose the wrong magnetic order, or give one to a crystal that really has none."], "caution": "Some of these results are doubtful; see the notes after them.", "structure": {"origin_choice": 2, "cell": {"a": 5.807, "c": 8.381}, "sites": [["Al", "4a", 0, 0.75, 0.125], ["V", "8d", 0, 0, 0.5], ["O", "16h", 0, -0.0014, 0.2494]], "relaxed_in": "r²SCAN+U (U = 1 eV on V)", "starting_structure": "a calculated one from the Materials Project"}, "values": {"binding_energy_from_the_fermi_level_eV": 530.83, "binding_energy_shift_eV": 0.83, "initial_state_part_eV": -0.35, "screening_part_eV": 1.18, "counted_from": "the Fermi level", "reference_counted_from": "the Fermi level"}, "ground_state": {"method": "r²SCAN+U", "program": "our DFT code", "energy_above_hull_meV_per_atom": 0, "magnetic_order": "antiferromagnetic"}, "notes_on_the_results": {"notes": ["A magnetic oxide or halide that has no gap here may be a false metal, whose orbitals can rearrange throughout the supercell once the hole lowers the symmetry, and so make the hole too cheap. A cell of 14 atoms gives the same cost within 0.1 eV, which shows no sign of such a rearrangement. It doesn't tell whether the real crystal has a gap.", "The remaining notes are on the crystal's structure and ground state.", "The crystal comes out as a metal with its U, which suits insulators: a U favours moments, and an order of charges or orbitals that would open a gap can be missed."]}, "run_times": {"this_property": ["VASP, r²SCAN ground state with its core levels, 2 runs: 61 s (6 atoms, 1,408 k-points) and 4.7 min (14 atoms, 600 k-points, spin-polarised) on 16 vCPUs.", "VASP, r²SCAN ΔSCF core-level binding energy from a ground state and a core-hole run, 3 runs: from 2.2 min (14 atoms, 200 k-points, spin-polarised) to 19 min (56 atoms, 54 k-points, spin-polarised) on 16 vCPUs (Intel Xeon), summing to 36 min.", "Together these used 11 vCPU-hours.", "Its runs, timed or not, include those on its reference."]}}